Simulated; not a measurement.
{"formula": "Cd(H2PO4)2·2H2O", "space_group": "P2_1/c", "property": "lattice thermal conductivity", "of": {"temperature_K": 600}, "method": {"name": "the phonons' Boltzmann equation with three-phonon, four-phonon and isotope scattering, and wave-like tunnelling between branches, on forces from r²SCAN+rVV10", "program": "The DFT code, phono3py 4.13 and FourPhonon 1.3, with our own scripts for the force constants", "known_error": "In our tests near 300 K, some in PBEsol, crystals that were too anharmonic for this method or had imaginary modes came out at 0.3 to 4 times the measured value."}, "notes": ["The crystal is taken as perfectly ordered, and any mixing of its elements on one kind of site, as in a solid solution, would usually lower the conductivity, and greatly if their masses differ widely.", "An element's sites are numbered in the order in which the structure lists them.", "Wavevectors q are in the reciprocal axes of the conventional cell.", "The remaining notes are on the crystal's structure and ground state.", "The gap in r²SCAN+rVV10 is typically 20 to 30% too narrow, by our tests."], "caution": "Some of these results are doubtful; see the notes after them.", "values": {"conductivity_W_per_m_K": null}, "structure": {"cell": {"a": 5.278, "b": 10.446, "c": 8.82, "beta": 125.3}, "sites": [["Cd", "2a", 0, 0, 0], ["H", "4e", 0.1315, 0.2272, 0.5193], ["H", "4e", 0.3702, 0.5792, 0.31], ["H", "4e", 0.3799, 0.0449, 0.7125], ["H", "4e", 0.4272, 0.6058, 0.0808], ["P", "4e", 0.0847, 0.7175, 0.8304], ["O", "4e", 0.043, 0.1765, 0.866], ["O", "4e", 0.1491, 0.6403, 0.3646], ["O", "4e", 0.1587, 0.1784, 0.6278], ["O", "4e", 0.3852, 0.6363, 0.9609], ["O", "4e", 0.5141, 0.0378, 0.2351]], "relaxed_in": "r²SCAN+rVV10", "starting_structure": "a calculated one from the Materials Project"}, "ground_state": {"method": "r²SCAN+rVV10", "program": "dft", "energy_above_hull_meV_per_atom": 0, "magnetic_order": "none"}, "notes_on_the_results": {"notes": ["The conductivity isn't settled, since the calculation gives its phonons a mean width of 28.6% of their frequencies, counting none as over 100%, which is too wide for the method, whose limit is 8%. That width may be the method's error, since the crystal has stiff bonds, with phonons up to 3390 cm⁻¹, and where such bonds swing, as in a molecular ion, this method can overstate four-phonon scattering. Without four-phonon scattering, whose calculated rates are unsure once they are so high, the mean width would be 5.1%. The fitted force constants give no imaginary phonon.", "Much of the heat would pass by tunnelling between modes, which this method overestimates in a crystal of weakly bound layers, chains or molecules. The solution itself came to 1.70 W/(m K), as a mean over directions. That and the figures below may be far off, and count as no values. In our tests, crystals that were too anharmonic mostly came out at 0.4 to 0.9 times their measured conductivities, but CuI at 4 times. The force constants were fitted to the forces in 70 randomly displaced supercells, with Born charges found by perturbation theory with r²SCAN.", "By direction, the solution came to 1.48 W/(m K) along a, 1.68 along b and 2.36 along c, and its principal values are 1.06, 1.68 and 2.36. The lowest lies 1° from the normal to b and c. The lowest isn't settled, since much of it is tunnelling between modes, which this method overestimates across weakly bound layers or chains.", "The heat capacity is 3.10 MJ/(m³ K). In displacements as large as classical thermal motion's, the cubic forces are 23% of the harmonic ones. The strongest bonds set that figure, which says little of a loosely held atom. Over all the modes, most of which carry little heat, the phonons' widths are on average 28.6% of their frequencies, and would be 5.1% without four-phonon scattering. Four-phonon collisions make 46% of the scattering of those that carry the heat.", "Half of the heat is carried by phonons below 48 cm⁻¹, and nine tenths below 367, in a spectrum that reaches 3390 and whose widest gap runs from 1671 to 2692. Half is carried by free paths of over 2.8 nm, in modes that hold 0.58% of the heat capacity. Half is carried by phonons that are faster than 2.2 km/s, and half by those that live longer than 1.2 ps. These medians follow whichever modes still carry the heat, so more scattering can raise them.", "By frequency, in steps of 100 cm⁻¹ from zero, the shares of the heat are 68, 9, 10, 4, 3 and 2%, with 4% above 600. By branch, counted from the lowest at each wavevector, the first 6 carry 25, 23, 12, 3, 1 and 1%, and the other 120 together 35%.", "These are the 8 modes with the largest shares of the heat on this mesh of 105 wavevectors, each with its number of equivalent wavevectors, its frequency, speed and lifetime, and their joint share: branch 2 at q = (0, 1/3, 0), ×2, 36 cm⁻¹, 3.3 km/s, 3.2 ps, 5.5%; branch 3 at q = (0, 0, 1/5), ×2, 48 cm⁻¹, 4.6 km/s, 2.1 ps, 5.1%; branch 1 at q = (0, 1/3, 0), ×2, 28 cm⁻¹, 2.4 km/s, 4.4 ps, 4.0%; branch 1 at q = (1/7, 0, −1/5), ×2, 23 cm⁻¹, 2.2 km/s, 6.2 ps, 3.8%; branch 1 at q = (0, 0, 1/5), ×2, 21 cm⁻¹, 2.4 km/s, 4.5 ps, 3.1%; branch 3 at q = (1/7, 0, −1/5), ×2, 49 cm⁻¹, 4.5 km/s, 1.2 ps, 3.1%; branch 2 at q = (1/7, 0, −1/5), ×2, 28 cm⁻¹, 3.0 km/s, 2.7 ps, 2.9%; branch 2 at q = (1/7, 1/3, −1/5), ×4, 40 cm⁻¹, 2.7 km/s, 1.6 ps, 2.9%. The modes nearest Γ also stand for the longer waves that the mesh misses, so their shares, and those of the lowest frequencies, depend on the mesh. The four-phonon rates are sampled at random, so the lifetime and share of a mode that is scattered mostly that way can be far off.", "It would be 24% higher without four-phonon scattering, the same with one isotope of each element, and the same by relaxation times. Tunnelling between modes gives 84% of it, or 1.4 W/(m K), which is left out of the shares of the heat above. Our own correction for the longest sound waves, which phono3py's mesh samples poorly, gives 3% of the conductivity. In grains of 100 nm, whose walls scatter every phonon, it is 1.69 W/(m K), or 99% as much. That includes 1.4 W/(m K) of tunnelling, which was calculated again with the walls' scattering added to the modes' widths. Of the heat in those grains, tunnelling aside, half is carried below 48 cm⁻¹ and nine tenths below 379, and the lowest three branches carry 58%. Tunnelling isn't calculated again for the mean values without four-phonon scattering and with one isotope of each element, but is held at 1.4 W/(m K).", "By the fitted force constants, the lowest optical mode at Γ is 59 cm⁻¹, with 72% of its kinetic energy on O (30% on O4 and 23% on O3) and 26% on P; and the lowest mode of the waves that double the cell, at q = (0, 1/2, 0), is 40 cm⁻¹, with 49% of its kinetic energy on O (13% on O4 and 11% on O1), 30% on Cd and 19% on P. Under 40 cm⁻¹ the fit can be off by tens of cm⁻¹, and can hide a weak instability. A mode can be low because its atoms are heavy, so these shares needn't show which atom is held most loosely.", "At 600 K its phonons are strongly damped. Heat then also shifts their frequencies, which is left out, and can change the value by a third or more. The widths and the four-phonon share may be too high, and the conductivity too low, since the crystal has stiff bonds, with phonons up to 3390 cm⁻¹, and where such bonds swing, as in a molecular ion, this method can overstate four-phonon scattering. Hydrogen's zero-point motion is large, and its effect on the force constants is left out. In our test, r²SCAN gave LiH 1.5 times its measured conductivity, and NaH 3 times a pressed pellet's.", "A separate calculation of its harmonic spectrum, by frozen waves, found no imaginary mode at its own wavevectors."]}, "run_times": {"this_property": ["Drawing of randomly displaced supercells: 5 s on 4 vCPUs (AMD EPYC).", "r²SCAN+rVV10 single point, 74 runs: from 7 s (168 atoms, 2 k-points) to 39 s (210 atoms, 6 k-points) on 16 vCPUs, summing to 18 min.", "r²SCAN DFPT permittivity and Born charges with their ground state (42 atoms, 36 k-points, further k-points of its own for the field's response): 30 s on 16 vCPUs (AMD EPYC).", "phono3py and FourPhonon, phonon Boltzmann transport with three-phonon scattering and randomly sampled four-phonon processes, after a fit of force constants to given forces (42 atoms, 105 three-phonon q-points): 15 min on 16 vCPUs (AMD EPYC).", "Together these used 8.8 vCPU-hours."]}}